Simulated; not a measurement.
{"formula": "Pb3O2Br2", "space_group": "Pnma", "property": "electronic permittivity and Born charges", "method": {"name": "HSE06 perturbation theory, with the ions held, on the structure from r²SCAN+rVV10", "program": "dft", "known_error": "In our tests of HSE06 on 19 crystals without moments, the electronic permittivity was typically 2% from the measured one, and at worst 35% too low."}, "notes": ["Those differ slightly, which adds to the error of any difference between the runs, and can by itself fail a check.", "The indices and the reflectance, at normal incidence, hold well below the gap and above the vibrations, and the polarisability is by Clausius and Mossotti's relation. A single permittivity is a mean over directions, and the single index and the reflectance follow from the mean electronic permittivity. The principal indices are listed lowest first, and the birefringence is their spread.", "Tensors have x along a and y in the plane of a and b, and a Born tensor is that of the atom at its site's listed position, with a row for each direction of the field. An element's sites are numbered in the structure's order.", "The structure's stability wasn't tested in HSE06.", "The values leave out spin–orbit coupling.", "The remaining notes are on the crystal's structure and ground state.", "The gap in r²SCAN+rVV10 is typically 20 to 30% too narrow, by our tests.", "With spin–orbit coupling a gap in r²SCAN+rVV10 is usually too narrow, so it needn't be nearer the real one than the gap without."], "caution": "Some of these results are doubtful; see the notes after them.", "values": {"electronic_permittivity": 5.01, "refractive_index": 2.24, "principal_refractive_indices": [2.215, 2.246, 2.251], "birefringence": 0.035, "reflectance_below_the_gap": 0.146, "electronic_polarisability_Å3_per_formula_unit": 24.0, "electronic_permittivity_tensor": [[5.06, 0, 0], [0, 5.04, 0], [0, 0, 4.91]], "born_charges_e": [{"site": "Pb1", "mean": 3.19, "tensor": [[3.12, 0, -0.33], [0, 3.4, 0], [-0.2, 0, 3.05]]}, {"site": "Pb2", "mean": 3.09, "tensor": [[2.97, 0, -0.2], [0, 3.72, 0], [-0.21, 0, 2.59]]}, {"site": "Pb3", "mean": 2.99, "tensor": [[2.64, 0, 0.15], [0, 3.29, 0], [0.31, 0, 3.04]]}, {"site": "O", "mean": -2.76, "tensor": [[-2.29, 0.08, 0.22], [0.48, -3.52, 0.11], [0.35, -0.05, -2.48]]}, {"site": "Br1", "mean": -1.98, "tensor": [[-2.73, 0, 0], [0, -1.57, 0], [0.08, 0, -1.62]]}, {"site": "Br2", "mean": -1.77, "tensor": [[-1.41, 0, 0.11], [0, -1.81, 0], [0.25, 0, -2.09]]}]}, "structure": {"cell": {"a": 12.229, "b": 5.876, "c": 9.787}, "sites": [["Pb", "4c", 0.0583, 0.25, 0.2118], ["Pb", "4c", 0.0776, 0.25, 0.5802], ["Pb", "4c", 0.286, 0.25, 0.8698], ["O", "8d", 0.079, 0.0042, 0.3905], ["Br", "4c", 0.3113, 0.25, 0.1966], ["Br", "4c", 0.369, 0.25, 0.5758]], "relaxed_in": "r²SCAN+rVV10", "starting_structure": "a measured one from the Crystallography Open Database"}, "ground_state": {"method": "r²SCAN+rVV10", "program": "dft", "energy_above_hull_meV_per_atom": 0, "magnetic_order": "none"}, "notes_on_the_results": {"notes": ["The field's k-mesh was a little too coarse. So HSE06's response is corrected by two thirds of the change that r²SCAN shows from that mesh to a converged one, since HSE06's electronic permittivity changed by about that share in our tests. Uncorrected, the mean electronic permittivity is 4.97.", "The remaining notes are on the crystal's structure and ground state.", "The ground state's band edges weren't searched for again with spin–orbit coupling, so its gap with that may be too wide."]}, "run_times": {"this_property": ["HSE06 single point (28 atoms, 12 k-points): 26 s on 16 vCPUs (AMD EPYC).", "HSE06 DFPT permittivity and Born charges with their ground state (28 atoms, 12 k-points): 31 min on 32 vCPUs (AMD EPYC).", "r²SCAN DFPT permittivity and Born charges with their ground state (28 atoms, 12 k-points): 2.5 min on 16 vCPUs (AMD EPYC).", "r²SCAN DFPT permittivity and Born charges with their ground state (28 atoms, 24 k-points, further k-points of its own for the field's response): 2.4 min on 16 vCPUs (AMD EPYC).", "Together these used 18 vCPU-hours."]}}